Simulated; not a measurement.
{"formula": "TiCoRhGe", "space_group": "F-43m", "property": "Bader charges", "method": {"name": "r²SCAN, with Bader's analysis of the density", "program": "our DFT code", "known_error": "In our tests on over 100 crystals, our DFT code's and VASP's mean charges of an element differed by 0.01 e in the median, and by about 0.3 e at most, in perchlorates, where our DFT code's match a calculation with all the electrons."}, "notes": ["A Bader charge is not an oxidation state: in a salt it's usually smaller, and in an alloy it also counts how the atoms share the space.", "Our own script averages the atoms' charges, and gives any maximum of the density on a bond between two like atoms of a non-metal or metalloid to those atoms.", "Electrons between the atoms, as in an electride, count as an atom's unless the density has a maximum there.", "The remaining notes are on the crystal's structure and ground state.", "r²SCAN puts the magnetic metals Cr, Fe and Co too low in energy beside many of their compounds, so one that has been made can seem unstable, most of all where that element is among its competing phases.", "r²SCAN can give a metal moments that are too large, or that the real one lacks, and can choose the wrong order."], "values": {"mean_charges_e": {"Ti": 1.42, "Co": -0.15, "Rh": -1.11, "Ge": -0.17}, "mean_basin_volumes_Å3": {"Ti": 9.2, "Co": 12.3, "Rh": 17.6, "Ge": 14.6}}, "structure": {"cell": {"a": 5.991}, "sites": [["Ti", "4a", 0, 0, 0], ["Co", "4c", 0.25, 0.25, 0.25], ["Rh", "4d", 0.75, 0.75, 0.75], ["Ge", "4b", 0.5, 0.5, 0.5]], "relaxed_in": "r²SCAN", "starting_structure": "a calculated one from the Open Quantum Materials Database"}, "ground_state": {"method": "r²SCAN", "program": "our DFT code", "energy_above_hull_meV_per_atom": 34, "magnetic_order": "ferromagnetic"}, "run_times": {"this_property": ["Our DFT code, r²SCAN single point with Bader charges (4 atoms, 16×16×16 k-mesh, spin-polarised): 67 s on 4 vCPUs (AMD EPYC)."]}}